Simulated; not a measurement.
{"formula": "Sr2TiMoO6", "space_group": "C2/m", "property": "Bader charges", "method": {"name": "r²SCAN+U (U = 1.4 eV on Ti and 2.7 eV on Mo), with Bader's analysis of the density", "program": "our DFT code", "known_error": "In our tests on over 100 crystals, our DFT code's and VASP's mean charges of an element differed by 0.01 e in the median, and by about 0.3 e at most, in perchlorates, where our DFT code's match a calculation with all the electrons."}, "notes": ["A Bader charge is not an oxidation state: in a salt it's usually smaller, and in an alloy it also counts how the atoms share the space.", "Our own script averages the atoms' charges, and gives any maximum of the density on a bond between two like atoms of a non-metal or metalloid to those atoms.", "The remaining notes are on the crystal's structure and ground state.", "The gap in r²SCAN+U may be too narrow, but a U on Mo or W can also open a gap in a crystal that is really a metal.", "r²SCAN+U can choose the wrong magnetic order, or give one to a crystal that really has none.", "With a U, an order of the d orbitals can distort a crystal far more than it really does."], "values": {"mean_charges_e": {"Sr": 1.63, "Ti": 2.37, "Mo": 2.35, "O": -1.33}, "mean_basin_volumes_Å3": {"Sr": 15.7, "Ti": 6.7, "Mo": 10.1, "O": 12.6}}, "structure": {"cell": {"a": 9.714, "b": 5.561, "c": 5.593, "beta": 124.76}, "sites": [["Sr", "4i", 0.2507, 0, 0.7517], ["Ti", "2a", 0, 0, 0], ["Mo", "2d", 0, 0.5, 0.5], ["O", "4i", 0.2417, 0, 0.2867], ["O", "8j", 0.0241, 0.2483, 0.776]], "relaxed_in": "r²SCAN+U (U = 1.4 eV on Ti and 2.7 eV on Mo)", "starting_structure": "a calculated one from the Open Quantum Materials Database"}, "ground_state": {"method": "r²SCAN+U", "program": "our DFT code", "energy_above_hull_meV_per_atom": 7, "magnetic_order": "antiferromagnetic"}, "notes_on_the_results": {"notes": ["The remaining notes are on the crystal's structure and ground state.", "The crystal's relaxation began in space group Fm-3m with 10 atoms in the primitive cell, and didn't keep that symmetry."]}, "run_times": {"this_property": ["Our DFT code, r²SCAN+U single point with Bader charges (20 atoms, 150 k-points, spin-polarised): 52 s on 16 vCPUs (AMD EPYC)."]}}